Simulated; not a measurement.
{"formula": "CuZn2(AsO4)2", "space_group": "P-1", "property": "surface energy and band edges", "of": {"face": "(0 0 1)", "termination": "O, with O at 0.19 Å and Zn at 0.41 Å beneath it as cut"}, "method": {"name": "r²SCAN on a slab, with HSE06 for the band edges that are marked so", "program": "dft", "known_error": "Magnets with a gap are untested, and on ten faces of other crystals ionisation energies were on average 0.8 eV too low in r²SCAN and 0.4 eV off in HSE06, and up to 1.7 and 1.1 too low."}, "notes": ["The slab was started in the crystal's magnetic order, and no other was tried at the face.", "The moments are sizes, for each element's outermost atoms, however deep those lie. Each is within a sphere whose radius is about 0.4 of its atom's shortest bond, so a change in that bond at the face changes the value by that alone.", "The cut breaks 8.0 Zn–O (2.06 Å) bonds per nm², for the two new faces together.", "The slab's atoms weren't shaken in DFT, so any distortion that orders the orbitals at the face may have been missed. In our tests with a U on six faces whose ions have a choice of orbitals, shaking lowered two surface energies, by 12 and 23%.", "The slab is bare and stoichiometric. A learned potential (PET-OMat) chose its cut and starting positions, from which r²SCAN relaxed it, with its middle held. A reconstruction may have been missed.", "The remaining notes are on the crystal's structure and ground state.", "r²SCAN can choose the wrong magnetic order, or give one to a crystal that really has none."], "caution": "The crystal's structure or ground state is in some doubt; see the notes after the results.", "values": {"surface_energy_J_per_m2": 0.38, "ionisation_energy_eV": 7.75, "electron_affinity_eV": 5.93, "ionisation_energy_hse06_eV": 8.91, "electron_affinity_hse06_eV": 4.83, "gap_at_face_eV": 1.81, "tensile_surface_stress_averaged_over_directions_N_per_m": 0.7, "outer_atoms_move_out_from_slab_middle_A": {"O": 0.04}, "moment_within_spheres_of_topmost_atoms_μB": {"Cu": 0.68}, "their_moment_within_spheres_in_the_crystal_μB": {"Cu": 0.69}}, "structure": {"cell": {"a": 5.072, "b": 5.303, "c": 6.69, "alpha": 69.7, "beta": 86.91, "gamma": 67.95}, "sites": [["Cu", "1a", 0, 0, 0], ["Zn", "2i", 0.2707, 0.2364, 0.3132], ["As", "2i", 0.3639, 0.3602, 0.7752], ["O", "2i", 0.1319, 0.6985, 0.6521], ["O", "2i", 0.2329, 0.2073, 0.0068], ["O", "2i", 0.3164, 0.6284, 0.1666], ["O", "2i", 0.4096, 0.1543, 0.6215]], "relaxed_in": "r²SCAN", "starting_structure": "a measured one from the Crystallography Open Database", "slab": {"atoms": 78, "thickness_A": 18.8, "surface_cell": {"a": 5.07, "b": 9.89, "gamma": 96.3}}}, "ground_state": {"method": "r²SCAN", "program": "dft", "energy_above_hull_meV_per_atom": 0, "magnetic_order": "antiferromagnetic"}, "notes_on_the_results": {"notes": ["The remaining notes are on the crystal's structure and ground state.", "Without a U, the gap in r²SCAN of a compound with moments on an open d shell can be several times too narrow."]}, "run_times": {"this_property": ["The learned potential PET-OMat, first guess at the structure, which DFT may not use (26 atoms): 10 s on 4 vCPUs (AMD EPYC).", "The learned potential PET-OMat, screening and relaxations of candidate slabs, 5 runs: from 16 s (at most 96 atoms) to 11 min (at most 200 atoms, 6 faces) on 16 vCPUs, summing to 26 min.", "r²SCAN relaxation in a fixed cell, 6 runs (spin-polarised, cell with vacuum): from 53 s (52 atoms, 8 k-points, 5 steps) to 4.7 min (130 atoms, 8 k-points, 4 steps) on 16 vCPUs (AMD EPYC), summing to 16 min.", "r²SCAN single point, 12 runs (spin-polarised): from 12 s (26 atoms, 48 k-points) to 2.5 min (156 atoms, 6 k-points, cell with vacuum) on 16 vCPUs (AMD EPYC), summing to 11 min.", "r²SCAN single point with band energies, 4 runs (spin-polarised): from 9 s (26 atoms, 24 k-points, bands at 1 k-point) to 5.6 min (130 atoms, 8 k-points, bands at 22 k-points, cell with vacuum) on 16 vCPUs (AMD EPYC), summing to 13 min.", "HSE06 single point with band energies (26 atoms, 24 k-points, bands at 1 k-point, spin-polarised): 56 s on 16 vCPUs (AMD EPYC).", "HSE06 single point, 2 runs (spin-polarised, cell with vacuum): 36 min (52 atoms, 6 k-points) and 71 min (78 atoms, 3 k-points) on 16 vCPUs (AMD EPYC).", "HSE06 single point (104 atoms, 4 k-points, spin-polarised, cell with vacuum): 4.4 h on 32 vCPUs (Intel Xeon).", "Together these used 186 vCPU-hours.", "These runs were for 3 cuts of its faces together."]}}